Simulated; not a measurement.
{"formula": "Zn5Te4Se", "space_group": "P3m1", "property": "surface energy and band edges", "of": {"face": "(1 0 -1 1)", "terminations": ["Te, with Zn at 0.47 Å, Te at 0.75 Å and Zn at 1.22 Å beneath it as cut", "Se, with Zn at 0.26 Å, Se at 0.70 Å and Zn at 0.96 Å beneath it as cut"]}, "method": {"name": "r²SCAN+rVV10 on a slab", "program": "dft"}, "notes": ["The cut isn't flat, but goes round some atoms.", "The cut breaks 6.1 Zn–Te (2.61 to 2.64 Å) and 1.4 Zn–Se (2.54 Å) bonds per nm², for the two new faces together.", "The slab's two sides differ, so its energy and stress are their means, and any pair of numbers is in the order of the terminations.", "The slab is bare and stoichiometric. A learned potential (PET-OMat) chose its cut.", "The values leave out spin–orbit coupling.", "The remaining notes are on the crystal's structure and ground state.", "Without spin–orbit coupling, a narrow gap in r²SCAN+rVV10 of a compound of Sb, Te, Hg or Tl can be too wide as well as too narrow.", "With spin–orbit coupling a gap in r²SCAN+rVV10 is usually too narrow, so it needn't be nearer the real one than the gap without."], "caution": "Some of these results are doubtful; see the notes after them.", "values": {"mean_surface_energy_J_per_m2": null, "ionisation_energy_eV": null, "electron_affinity_eV": null}, "structure": {"cell": {"a": 4.231, "c": 34.802}, "sites": [["Zn", "1a", 0, 0, 0], ["Zn", "1a", 0, 0, 0.193], ["Zn", "1a", 0, 0, 0.3863], ["Zn", "1a", 0, 0, 0.5911], ["Zn", "1a", 0, 0, 0.7955], ["Zn", "1b", "1/3", "2/3", 0.1024], ["Zn", "1b", "1/3", "2/3", 0.2957], ["Zn", "1b", "1/3", "2/3", 0.4888], ["Zn", "1b", "1/3", "2/3", 0.6933], ["Zn", "1b", "1/3", "2/3", 0.8978], ["Te", "1a", 0, 0, 0.0756], ["Te", "1a", 0, 0, 0.2689], ["Te", "1a", 0, 0, 0.4622], ["Te", "1a", 0, 0, 0.6666], ["Te", "1a", 0, 0, 0.8711], ["Te", "1b", "1/3", "2/3", 0.5644], ["Te", "1b", "1/3", "2/3", 0.7689], ["Te", "1b", "1/3", "2/3", 0.9733], ["Se", "1b", "1/3", "2/3", 0.1728], ["Se", "1b", "1/3", "2/3", 0.3661]], "relaxed_in": "r²SCAN+rVV10", "starting_structure": "a calculated one from the Alexandria database", "slab": {"atoms": 100, "thickness_A": 18.2, "surface_cell": {"a": 4.23, "b": 35.06, "gamma": 86.5}}}, "ground_state": {"method": "r²SCAN+rVV10", "program": "dft", "energy_above_hull_meV_per_atom": 23, "magnetic_order": "none"}, "notes_on_the_results": {"notes": ["As cut, the slab has an electric field inside, from a polar cut or from charge that passes between its sides, and it wasn't relaxed. Another termination of this face needn't have one. Such a field tilts a slab's levels, and makes its energy depend on its thickness. So its figures are unreliable, and none is given as a value.", "The remaining notes are on the crystal's structure and ground state.", "The ground state's band edges weren't searched for again with spin–orbit coupling, so its gap with that may be too wide."], "on_the_method": {"known_error": "None applies, since it gives no value."}}, "run_times": {"this_property": ["The learned potential PET-OMat, first guess at the structure, which DFT may not use (20 atoms): 7 s on 4 vCPUs (Intel Xeon).", "The learned potential PET-OMat, screening and relaxations of candidate slabs, 4 runs (at most 128 atoms): from 45 s (1 face) to 6.3 min (15 faces) on 16 vCPUs (AMD EPYC), summing to 13 min.", "r²SCAN+rVV10 relaxation in a fixed cell, 6 runs (cell with vacuum): from 66 s (60 atoms, 4 k-points, 4 steps) to 4.2 min (60 atoms, 18 k-points, 4 steps) on 16 vCPUs (AMD EPYC), summing to 15 min.", "r²SCAN+rVV10 single point, 14 runs: from 46 s (60 atoms, 3 k-points, cell with vacuum) to 9.4 min (100 atoms, 26 k-points, cell with vacuum) on 16 vCPUs (AMD EPYC), summing to 41 min.", "r²SCAN+rVV10 single point, 4 runs (20 atoms): from 30 s (36 k-points) to 52 s (35 k-points) on 4 vCPUs (AMD EPYC), summing to 2.8 min.", "r²SCAN+rVV10 single point with band energies, 2 runs (cell with vacuum): 6.5 min (100 atoms, 5 k-points, bands at 15 k-points) and 15 min (160 atoms, 3 k-points, bands at 11 k-points) on 16 vCPUs (AMD EPYC).", "r²SCAN+rVV10 single point with band energies, 2 runs (20 atoms, bands at 1 k-point): 14 s (25 k-points) and 21 s (49 k-points) on 4 vCPUs (AMD EPYC).", "HSE06 single point, 3 runs: from 83 s (20 atoms, 49 k-points) to 6.7 min (100 atoms, 2 k-points, cell with vacuum) on 16 vCPUs (AMD EPYC), summing to 11 min.", "Together these used 27 vCPU-hours.", "These runs were for 4 cuts of its faces together."]}}